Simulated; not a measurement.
{"formula": "LaCrTaO6", "space_group": "P-31c", "property": "refractive index and optical absorption", "method": {"name": "r²SCAN+U by independent particles, moved to HSE06's gap, without excitons, local fields, phonons or spin–orbit coupling", "program": "dft", "known_error": "We have no test on magnets, and in our tests on 54 other crystals with direct gaps over 1.2 eV, it missed the refractive index measured below the gap by 3% on average."}, "notes": ["HSE06 can hold up moments and open a false gap in a compound that is really a metal, as many with one d electron or a mixed valence are.", "The onsets share the error of HSE06's gap. In our tests on 44 magnetic insulators of 3d metals, HSE06 missed the measured gap, mostly an edge of absorption, by 0.7 eV on average, and was usually too wide.", "The remaining notes are on the crystal's structure and ground state.", "r²SCAN+U can choose the wrong magnetic order, or give one to a crystal that really has none."], "caution": "Some of these results are doubtful; see the notes after them.", "values": {"refractive_index_at_long_wavelengths": 2.11, "electronic_permittivity": 4.43, "refractive_index_at_589_nm": 2.19, "refractive_index_at_589_nm_by_polarisation": {"across c": 2.22, "along c": 2.14}, "birefringence_at_long_wavelengths": 0.085, "birefringence_at_589_nm": 0.087, "abbe_number": null, "onset_of_direct_absorption_at_1_per_μm_eV": 2.68, "onset_above_band_gap_eV": 0.42, "onset_of_direct_absorption_at_10_per_μm_eV": 2.77, "direct_absorption_at_589_nm_per_μm": 0, "efficiency_of_an_ideal_solar_cell_0.5_μm_thick_by_direct_absorption_percent": 7.7}, "structure": {"cell": {"a": 5.148, "c": 10.386}, "sites": [["La", "2b", 0, 0, 0], ["Cr", "2c", "1/3", "2/3", 0.25], ["Ta", "2d", "2/3", "1/3", 0.25], ["O", "12i", 0.0095, 0.3772, 0.1461]], "relaxed_in": "r²SCAN+U (U = 1 eV on Cr)", "starting_structure": "a calculated one from the Open Quantum Materials Database"}, "ground_state": {"method": "r²SCAN+U", "program": "dft", "energy_above_hull_meV_per_atom": 64, "magnetic_order": "ferromagnetic"}, "notes_on_the_results": {"notes": ["Every transition is moved up by 1.80 eV, which makes the least direct gap 2.45 eV, as in HSE06. The band gap in HSE06 is 2.26 eV, and without phonons nothing is absorbed between the two.", "The transition across r²SCAN+U's least direct gap, at Γ, is forbidden or nearly so: its Kane energy 2|p|²/m is under 0.01 eV. No transition at that point up to 3.0 eV higher has a mean Kane energy of 1 eV.", "The polarisations' onsets lie close together: their spread, from where one reaches 1 per μm to where all do, is 0.01 eV.", "Up to 9 eV, the mean ε₂, smoothed, has 5 peaks, of which the lowest in energy and the most prominent are 1.2 at 2.8 eV, 1.6 at 4.0 eV, 5.4 at 6.7 eV and 6.7 at 8.0 eV.", "The mean index rises by 0.1311 from 656 to 486 nm, for an Abbe number of 9.1, which doesn't count, since the crystal absorbs at or near those wavelengths.", "Sunlight (AM1.5G) offers 9.7 mA/cm² above the band gap of 2.26 eV, of which a film 500 nm thick on a mirror, with no reflection at its front, absorbs 4.3 by direct transitions. With only the radiative loss of a perfect absorber with that gap, a film's efficiency would be 7.7%. That is as uncertain as the absorption near the edge.", "The shift exceeds the gap that it corrects, so the strength of the absorption near the edge is uncertain. Where that absorption is strong, the index is uncertain too, even at long wavelengths. In a magnet one shift for all transitions is crude, and those within an ion's own shell, which colour many such crystals, are missing. r²SCAN+U misplaces the f levels of La, so the transitions from or to them are unreliable.", "The remaining notes are on the crystal's structure and ground state.", "In our tests on oxides of tetravalent or pentavalent Cr, so narrow a gap in r²SCAN with a U was typically a quarter of HSE06's. So it may be several times too narrow, though the only one that we could set against measurement was too wide."]}, "run_times": {"this_property": ["HSE06 single point with band energies (18 atoms, 32 k-points, bands at 1 k-point, spin-polarised): 48 s on 16 vCPUs (AMD EPYC).", "r²SCAN+U single point with independent-particle optics, 2 runs (18 atoms, 196 k-points, spin-polarised): 27 s (1 k-point for the optics, 68 empty bands) and 11 min (97 empty bands) on 16 vCPUs (AMD EPYC).", "Together these used 3.2 vCPU-hours."]}}